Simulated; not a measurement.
{"series": "The ions of Nb(O)X3, in the gas", "what_changes": "the ligand X", "about": "These values are gathered from the members' own records, and the series may have further members that aren't given here. A pair of members is compared in the methods that have both. The methods disagree on it if two put it in opposite orders, each by more than any stated margin, and it's otherwise too close to tell if one is within that margin. Signs are counted likewise. A percentage is null where the mean size is within the margin. Agreement between methods doesn't show that they're right.", "quantities": [{"quantity": "the vertical ionisation energy, in eV", "methods_and_checks": ["Single points in PySCF, in a triple-zeta basis with diffuse functions (quadruple zeta for CCSD(T)), on ωB97X-D3(BJ) structures, with a shared spin–orbit shift and, unless the value is vertical, zero-point energy. A member may never have been made. The check that follows covers only the members that are marked as within it. On 24 measured vertical ionisation energies of transition metals' compounds (d⁰ and d¹⁰ halides and oxides, metallocenes and two carbonyls), ωB97M-V is off by a mean of 0.22 eV (2.3%), which passes the limit of 5% that was set beforehand, as do its trends."], "members": [{"member": "Nb(O)H3 (X = H)", "ωB97M-V": 11.73, "PBE0-D3(BJ)": 11.45, "r²SCAN-D4": 11.3, "B2GP-PLYP-D3(BJ)": 11.48, "CCSD(T)": 11.53}, {"member": "Nb(O)Me3 (X = Me)", "ωB97M-V": 10.22, "PBE0-D3(BJ)": 9.88, "r²SCAN-D4": 9.63, "B2GP-PLYP-D3(BJ)": 9.95, "CCSD(T)": 10.12}, {"member": "Nb(O)Et3 (X = Et)", "ωB97M-V": 9.32, "PBE0-D3(BJ)": 8.98, "r²SCAN-D4": 8.7, "B2GP-PLYP-D3(BJ)": 9.15}, {"member": "NbOF3 (X = F)", "ωB97M-V": 13.1, "PBE0-D3(BJ)": 12.96, "r²SCAN-D4": 12.78, "B2GP-PLYP-D3(BJ)": 13.43, "CCSD(T)": 13.42}, {"member": "NbOCl3 (X = Cl)", "ωB97M-V": 12.13, "PBE0-D3(BJ)": 11.72, "r²SCAN-D4": 11.41, "B2GP-PLYP-D3(BJ)": 12.36, "CCSD(T)": 12.14}, {"member": "NbOBr3 (X = Br)", "ωB97M-V": 11.0, "PBE0-D3(BJ)": 10.65, "r²SCAN-D4": 10.5, "B2GP-PLYP-D3(BJ)": 10.81, "CCSD(T)": 10.94}, {"member": "NbO(NH2)3 (X = NH2, amido)", "note": "In the reference determinant of B2GP-PLYP-D3(BJ), NbO(NH2)3⁺ at the neutral's structure is a mixture of spins (⟨S²⟩ is 0.95, against 0.75 for a pure doublet), which makes B2GP-PLYP-D3(BJ) less sure. NbO(NH2)3 keeps 1 imaginary mode, of up to 79i cm⁻¹, which pushing the atoms that way didn't remove.", "ωB97M-V": 8.99, "PBE0-D3(BJ)": 8.62, "r²SCAN-D4": 8.39, "B2GP-PLYP-D3(BJ)": 8.82, "CCSD(T)": 8.87}, {"member": "NbO(OH)3 (X = OH, hydroxo)", "ωB97M-V": 11.8, "PBE0-D3(BJ)": 11.35, "r²SCAN-D4": 11.0, "B2GP-PLYP-D3(BJ)": 11.64, "CCSD(T)": 11.78}, {"member": "NbO(OMe)3 (X = OMe, methoxo)", "ωB97M-V": 10.29, "PBE0-D3(BJ)": 9.73, "r²SCAN-D4": 9.32, "B2GP-PLYP-D3(BJ)": 10.17}], "agreement": {"margin": 0.05, "all methods": {"on_each_member's_sign": {"agree": 9, "disagree": 0}, "on_each_pair's_order": {"agree": 34, "disagree": 2}}, "PBE0-D3(BJ) against ωB97M-V": {"on_each_member's_sign": {"agree": 9, "disagree": 0}, "on_each_pair's_order": {"agree": 34, "disagree": 2}, "mean_difference": -0.36, "mean_absolute_difference_as_percent_of_the_mean_size": 3.3, "mean_absolute_difference_in_changes_between_members_as_percent_of_their_mean_size": 8.0}, "r²SCAN-D4 against ωB97M-V": {"on_each_member's_sign": {"agree": 9, "disagree": 0}, "on_each_pair's_order": {"agree": 34, "disagree": 2}, "mean_difference": -0.617, "mean_absolute_difference_as_percent_of_the_mean_size": 5.6, "mean_absolute_difference_in_changes_between_members_as_percent_of_their_mean_size": 14.2}, "B2GP-PLYP-D3(BJ) against ωB97M-V": {"on_each_member's_sign": {"agree": 9, "disagree": 0}, "on_each_pair's_order": {"agree": 36, "disagree": 0}, "mean_difference": -0.0856, "mean_absolute_difference_as_percent_of_the_mean_size": 1.9, "mean_absolute_difference_in_changes_between_members_as_percent_of_their_mean_size": 13.5}, "CCSD(T) against ωB97M-V": {"on_each_member's_sign": {"agree": 7, "disagree": 0}, "on_each_pair's_order": {"agree": 21, "disagree": 0}, "mean_difference": -0.0243, "mean_absolute_difference_as_percent_of_the_mean_size": 1.1, "mean_absolute_difference_in_changes_between_members_as_percent_of_their_mean_size": 11.2}}}, {"quantity": "the adiabatic ionisation energy, in eV", "methods_and_checks": ["Single points in PySCF, in a triple-zeta basis with diffuse functions (quadruple zeta for CCSD(T)), on ωB97X-D3(BJ) structures, with a shared spin–orbit shift and, unless the value is vertical, zero-point energy. A member may never have been made. Each ion has the lowest form that any start reached. Other isomers weren't searched for, and may lie lower. The check that follows covers only the members that are marked as within it. On 23 measured adiabatic ionisation energies of transition metals' compounds (small oxides, carbonyls, Cp compounds and three monofluorides), ωB97M-V is off by a mean of 0.22 eV (2.9%), which passes the limit of 5% that was set beforehand, as do its trends."], "members": [{"member": "Nb(O)H3 (X = H)", "note": "Nb(O)H3⁺ has 1 new H–H contact at a bonding distance (0.79 Å). So this value isn't comparable with an intact ion's.", "ωB97M-V": 8.32, "PBE0-D3(BJ)": 8.26, "r²SCAN-D4": 8.33, "B2GP-PLYP-D3(BJ)": 8.25, "CCSD(T)": 8.32}, {"member": "Nb(O)Me3 (X = Me)", "ωB97M-V": 9.32, "PBE0-D3(BJ)": 9.18, "r²SCAN-D4": 9.05, "B2GP-PLYP-D3(BJ)": 9.17, "CCSD(T)": 9.28}, {"member": "Nb(O)Et3 (X = Et)", "note": "Nb(O)Et3⁺ has 2 new Nb–C contacts at a bonding distance (2.45, 2.52 Å) and 2 new Nb–H contacts at a bonding distance (2.01, 2.09 Å). So this value isn't comparable with an intact ion's.", "ωB97M-V": 7.89, "PBE0-D3(BJ)": 7.76, "r²SCAN-D4": 7.66, "B2GP-PLYP-D3(BJ)": 7.84}, {"member": "NbOF3 (X = F)", "ωB97M-V": 12.12, "PBE0-D3(BJ)": 12.02, "r²SCAN-D4": 11.93, "B2GP-PLYP-D3(BJ)": 12.41, "CCSD(T)": 12.42}, {"member": "NbOCl3 (X = Cl)", "ωB97M-V": 11.64, "PBE0-D3(BJ)": 11.43, "r²SCAN-D4": 11.31, "B2GP-PLYP-D3(BJ)": 11.84, "CCSD(T)": 11.83}, {"member": "NbOBr3 (X = Br)", "ωB97M-V": 10.68, "PBE0-D3(BJ)": 10.56, "r²SCAN-D4": 10.56, "B2GP-PLYP-D3(BJ)": 10.66, "CCSD(T)": 10.75}, {"member": "NbO(NH2)3 (X = NH2, amido)", "note": "NbO(NH2)3 keeps 1 imaginary mode, of up to 79i cm⁻¹, which pushing the atoms that way didn't remove.", "ωB97M-V": 8.79, "PBE0-D3(BJ)": 8.6, "r²SCAN-D4": 8.46, "B2GP-PLYP-D3(BJ)": 8.69, "CCSD(T)": 8.76}, {"member": "NbO(OH)3 (X = OH, hydroxo)", "ωB97M-V": 10.3, "PBE0-D3(BJ)": 10.19, "r²SCAN-D4": 10.16, "B2GP-PLYP-D3(BJ)": 10.54, "CCSD(T)": 10.58}, {"member": "NbO(OMe)3 (X = OMe, methoxo)", "ωB97M-V": 9.5, "PBE0-D3(BJ)": 9.33, "r²SCAN-D4": 9.26, "B2GP-PLYP-D3(BJ)": 9.62}], "agreement": {"margin": 0.05, "all methods": {"on_each_member's_sign": {"agree": 9, "disagree": 0}, "on_each_pair's_order": {"agree": 36, "disagree": 0}}, "PBE0-D3(BJ) against ωB97M-V": {"on_each_member's_sign": {"agree": 9, "disagree": 0}, "on_each_pair's_order": {"agree": 36, "disagree": 0}, "mean_difference": -0.137, "mean_absolute_difference_as_percent_of_the_mean_size": 1.4, "mean_absolute_difference_in_changes_between_members_as_percent_of_their_mean_size": 3.2}, "r²SCAN-D4 against ωB97M-V": {"on_each_member's_sign": {"agree": 9, "disagree": 0}, "on_each_pair's_order": {"agree": 36, "disagree": 0}, "mean_difference": -0.204, "mean_absolute_difference_as_percent_of_the_mean_size": 2.1, "mean_absolute_difference_in_changes_between_members_as_percent_of_their_mean_size": 7.3}, "B2GP-PLYP-D3(BJ) against ωB97M-V": {"on_each_member's_sign": {"agree": 9, "disagree": 0}, "on_each_pair's_order": {"agree": 36, "disagree": 0}, "mean_difference": 0.0511, "mean_absolute_difference_as_percent_of_the_mean_size": 1.4, "mean_absolute_difference_in_changes_between_members_as_percent_of_their_mean_size": 11.0}, "CCSD(T) against ωB97M-V": {"on_each_member's_sign": {"agree": 7, "disagree": 0}, "on_each_pair's_order": {"agree": 21, "disagree": 0}, "mean_difference": 0.11, "mean_absolute_difference_as_percent_of_the_mean_size": 1.3, "mean_absolute_difference_in_changes_between_members_as_percent_of_their_mean_size": 9.9}}}, {"quantity": "the adiabatic electron affinity, in eV", "methods_and_checks": ["Single points in PySCF, in a triple-zeta basis with diffuse functions (quadruple zeta for CCSD(T)), on ωB97X-D3(BJ) structures, with a shared spin–orbit shift and, unless the value is vertical, zero-point energy. A member may never have been made. Each ion has the lowest form that any start reached. Other isomers weren't searched for, and may lie lower. The check that follows covers only the members that are marked as within it. On 36 measured adiabatic electron affinities of transition metals' compounds (mostly oxides and carbonyls, with only two halides), ωB97M-V is off by a mean of 0.20 eV (9.8%), which passes the limit of 12% that was set beforehand, as do its trends."], "members": [{"member": "Nb(O)H3 (X = H)", "ωB97M-V": 1.62, "PBE0-D3(BJ)": 1.54, "r²SCAN-D4": 1.49, "B2GP-PLYP-D3(BJ)": 1.43, "CCSD(T)": 1.54}, {"member": "Nb(O)Me3 (X = Me)", "ωB97M-V": 0.73, "PBE0-D3(BJ)": 0.59, "r²SCAN-D4": 0.5, "B2GP-PLYP-D3(BJ)": 0.54, "CCSD(T)": 0.67}, {"member": "Nb(O)Et3 (X = Et)", "ωB97M-V": 0.74, "PBE0-D3(BJ)": 0.59, "r²SCAN-D4": 0.51, "B2GP-PLYP-D3(BJ)": 0.51}, {"member": "NbOF3 (X = F)", "ωB97M-V": 1.17, "PBE0-D3(BJ)": 1.1, "r²SCAN-D4": 1.03, "B2GP-PLYP-D3(BJ)": 1.03, "CCSD(T)": 1.1}, {"member": "NbOCl3 (X = Cl)", "ωB97M-V": 2.33, "PBE0-D3(BJ)": 2.16, "r²SCAN-D4": 2.0, "B2GP-PLYP-D3(BJ)": 2.06, "CCSD(T)": 2.17}, {"member": "NbOBr3 (X = Br)", "ωB97M-V": 2.55, "PBE0-D3(BJ)": 2.35, "r²SCAN-D4": 2.19, "B2GP-PLYP-D3(BJ)": 2.2, "CCSD(T)": 2.37}, {"member": "NbO(NH2)3 (X = NH2, amido)", "note": "NbO(NH2)3 keeps 1 imaginary mode, of up to 79i cm⁻¹, which pushing the atoms that way didn't remove.", "ωB97M-V": 0.12, "PBE0-D3(BJ)": 0.01, "r²SCAN-D4": -0.04, "B2GP-PLYP-D3(BJ)": -0.04, "CCSD(T)": 0.08}, {"member": "NbO(OH)3 (X = OH, hydroxo)", "ωB97M-V": 0.23, "PBE0-D3(BJ)": 0.15, "r²SCAN-D4": 0.12, "B2GP-PLYP-D3(BJ)": 0.07, "CCSD(T)": 0.18}, {"member": "NbO(OMe)3 (X = OMe, methoxo)", "ωB97M-V": 0.07, "PBE0-D3(BJ)": 0.04, "r²SCAN-D4": 0.05, "B2GP-PLYP-D3(BJ)": -0.14}], "agreement": {"margin": 0.05, "all methods": {"on_each_member's_sign": {"agree": 7, "disagree": 1, "too_close_to_tell": 1}, "on_each_pair's_order": {"agree": 34, "disagree": 1, "too_close_to_tell": 1}}, "PBE0-D3(BJ) against ωB97M-V": {"on_each_member's_sign": {"agree": 7, "disagree": 0, "too_close_to_tell": 2}, "on_each_pair's_order": {"agree": 34, "disagree": 0, "too_close_to_tell": 2}, "mean_difference": -0.114, "mean_absolute_difference_as_percent_of_the_mean_size": 10.8, "mean_absolute_difference_in_changes_between_members_as_percent_of_their_mean_size": 6.0}, "r²SCAN-D4 against ωB97M-V": {"on_each_member's_sign": {"agree": 7, "disagree": 0, "too_close_to_tell": 2}, "on_each_pair's_order": {"agree": 34, "disagree": 0, "too_close_to_tell": 2}, "mean_difference": -0.19, "mean_absolute_difference_as_percent_of_the_mean_size": 17.9, "mean_absolute_difference_in_changes_between_members_as_percent_of_their_mean_size": 11.7}, "B2GP-PLYP-D3(BJ) against ωB97M-V": {"on_each_member's_sign": {"agree": 7, "disagree": 1, "too_close_to_tell": 1}, "on_each_pair's_order": {"agree": 34, "disagree": 0, "too_close_to_tell": 2}, "mean_difference": -0.211, "mean_absolute_difference_as_percent_of_the_mean_size": 19.9, "mean_absolute_difference_in_changes_between_members_as_percent_of_their_mean_size": 6.7}, "CCSD(T) against ωB97M-V": {"on_each_member's_sign": {"agree": 7, "disagree": 0}, "on_each_pair's_order": {"agree": 21, "disagree": 0}, "mean_difference": -0.0914, "mean_absolute_difference_as_percent_of_the_mean_size": 7.3, "mean_absolute_difference_in_changes_between_members_as_percent_of_their_mean_size": 5.3}}}, {"quantity": "the peak of the total cross section for ionisation by electrons, in Å²", "methods_and_checks": ["The binary-encounter-Bethe (BEB) model, on PySCF's Hartree–Fock orbitals with its threshold moved to DFT's ionisation energy, or on G₀W₀'s levels from ωB97X-D3(BJ). Both have core potentials beyond Ne. On 1 measured peak cross section of a transition metal's compound, BEB on Hartree–Fock's levels is off by 0.30 Å² (2.0%), but that is too few to judge."], "members": [{"member": "Nb(O)H3 (X = H)", "BEB on Hartree–Fock's levels": 6.98, "BEB on G₀W₀'s levels": 7.62}, {"member": "Nb(O)Me3 (X = Me)", "BEB on Hartree–Fock's levels": 14.7, "BEB on G₀W₀'s levels": 16.6}, {"member": "Nb(O)Et3 (X = Et)", "BEB on Hartree–Fock's levels": 22.7, "BEB on G₀W₀'s levels": 25.4}, {"member": "NbOF3 (X = F)", "BEB on Hartree–Fock's levels": 7.4, "BEB on G₀W₀'s levels": 8.77}, {"member": "NbOCl3 (X = Cl)", "BEB on Hartree–Fock's levels": 13.3, "BEB on G₀W₀'s levels": 15.2}, {"member": "NbOBr3 (X = Br)", "BEB on Hartree–Fock's levels": 15.5, "BEB on G₀W₀'s levels": 17.8}, {"member": "NbO(NH2)3 (X = NH2, amido)", "note": "NbO(NH2)3 keeps 1 imaginary mode, of up to 79i cm⁻¹, which pushing the atoms that way didn't remove.", "BEB on Hartree–Fock's levels": 13.0, "BEB on G₀W₀'s levels": 15.3}, {"member": "NbO(OH)3 (X = OH, hydroxo)", "BEB on Hartree–Fock's levels": 10.5, "BEB on G₀W₀'s levels": 12.1}, {"member": "NbO(OMe)3 (X = OMe, methoxo)", "BEB on Hartree–Fock's levels": 17.4, "BEB on G₀W₀'s levels": 20.6}], "agreement": {"BEB on G₀W₀'s levels against BEB on Hartree–Fock's levels": {"on_each_member's_sign": {"agree": 9, "disagree": 0}, "on_each_pair's_order": {"agree": 35, "disagree": 1}, "mean_difference": 1.99, "mean_absolute_difference_as_percent_of_the_mean_size": 14.7, "mean_absolute_difference_in_changes_between_members_as_percent_of_their_mean_size": 15.3}}}, {"quantity": "the mean static electronic polarisability, in Å³", "methods_and_checks": ["ωB97M-V without its VV10 term, in PySCF, with all electrons in x2c-TZVPPall and diffuse functions. The polarisability is the electronic part alone, from the dipole in small static fields. The check that follows covers only the members that are marked as within it. On 16 measured polarisabilities (of hydrides, halides, three metallocenes and OsO4), ωB97M-V is off by a mean of 0.31 Å³ (3.6%), which passes the limit of 6% that was set beforehand, as do its trends."], "members": [{"member": "Nb(O)H3 (X = H)", "ωB97M-V": 7.22}, {"member": "Nb(O)Me3 (X = Me)", "ωB97M-V": 12.9}, {"member": "Nb(O)Et3 (X = Et)", "ωB97M-V": 18.4}, {"member": "NbOF3 (X = F)", "ωB97M-V": 5.71}, {"member": "NbOCl3 (X = Cl)", "ωB97M-V": 12.5}, {"member": "NbOBr3 (X = Br)", "ωB97M-V": 16.0}, {"member": "NbO(NH2)3 (X = NH2, amido)", "note": "NbO(NH2)3 keeps 1 imaginary mode, of up to 79i cm⁻¹, which pushing the atoms that way didn't remove.", "ωB97M-V": 10.9}, {"member": "NbO(OH)3 (X = OH, hydroxo)", "ωB97M-V": 8.06}, {"member": "NbO(OMe)3 (X = OMe, methoxo)", "ωB97M-V": 14.3}]}]}